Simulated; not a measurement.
{"material": "amorphous Si₂N₂O", "defect": "Sc in place of Si", "method": "These results are calculated by density functional theory, in the hybrid HSE06 unless a key names another functional. The film is modelled by 6 periodic cells, with no surface, which were chosen from 32 for a low energy, a wide gap and few dangling bonds. First the learned potential PET-MAD-S 1.6 quenched 1 from the melt at about 60 K/ps, with springs to keep hot anions from pairing; learned NEP potentials quenched 5 from the melt at about 4 K/ps and a chosen density, with springs against gas molecules, and the learned PET-MAD-S 1.6 annealed those. r²SCAN then aged each by keeping whichever of over 100 local disturbances lowered it, and r²SCAN+rVV10 relaxed it to zero stress. Plain r²SCAN then relaxed its atoms once more. Each site is a random Si atom of a cell. The film only relaxes about the defect, and isn't melted or annealed with it, so an impurity that was there during growth may be bonded otherwise. Our plane-wave PAW DFT code relaxed each charge at fixed volume and spin, first in r²SCAN (500 eV) from distorted starts and from the neighbouring charges' structures, and then in HSE06 (450 eV) from the best of those, at the k-point (¼, ¼, ¼), with Γ too for the band edges. Spin–orbit coupling and zero-point motion are left out. Charged cells have Kumagai and Oba's correction, and vertical levels that of Gake et al., both in our own code, with the film's dielectric constants from perturbation theory in r²SCAN, at Γ in one to three of its cells.", "known_error": "In our tests, mostly on vacancies, H and main-group guests in oxides and nitrides, a site's thermodynamic level in HSE06 moved by 0.05 eV in VASP at the same structures (root mean square), by 0.2 in a cell four times as large, and by 0.2 with 60% more starts, which moved a mean of six sites by 0.1. Most hardly moved, and a few by 1 eV or more. Those starts moved HSE06's vertical levels by 0.4 eV, and formation energies in both HSE06 and r²SCAN by 0.2, apart from two sites in Si₃N₄. Where we compared them, HSE06's gaps of such cells lay from about 1.5 eV under measured ones (SiO₂ and AlN) to about 1 over (Nb₂O₅), so whether a level near an edge is in a real film's gap isn't settled.", "check_against_measurements": "We found no measured level of an identified defect in an amorphous nitride. In HSE06, eleven vertical levels in amorphous oxides were 0.9 eV from measured absorption, photoemission and detrapping energies (root mean square), which misses our bar of 0.6, though an absorption also has the attraction that these leave out. The error in a change was 1.2 eV, against 2.1 for predicting none. HSE06's thermodynamic levels in two silicate glasses failed against redox potentials in melts: under 80% of pairs were in order, and changes were worse than predicting none. A melt compensates each charge and these cells don't, and the errors follow the defect's charge, by about 1 eV for each unit.", "definitions": "A level is the Fermi level at which two relaxed charges are equal in energy, whatever barrier lies between them. A vertical level keeps the atoms of its first charge, and has no attraction between electron and hole. Each method's edges are its own highest filled and lowest empty levels of the same cell with nothing added. They can be tail states, and they and the film's own traps can lie on the miscoordinated atoms that a fast quench leaves. U is the level at which a charge gains an electron less that at which it loses one. It is given only at sites where every carrier is on or beside the defect, and the spin on the Sc changes in both steps with no bond between anions made or broken, so its mean needn't be the difference of the mean levels. A carrier counts as spread if under about half of it lies in a sphere of 15 atoms' volume. So small a cell can't hold a shallow, hydrogen-like state. A state with no unpaired electron is spin-restricted. Each method has its own state of each charge, which is the lowest that it found, except that one with a spread carrier has to be 0.7 eV lower to count, and one with a carrier trapped elsewhere 0.5 eV. Charges that weren't tried can be lower, as the film itself can trap further carriers. A bond is any contact within 0.45 Å of the covalent radii's sum that no third atom bridges at over 80°. Formation energies have the Fermi level at the method's own valence edge, and exchange atoms with hcp Sc and Si. They leave out what the glass itself gained, where undoing the defect shows a gain. If the Sc held all the change, its formal valence would be the charge plus 4. An atom's spin or share is that in its Voronoi cell.", "charges_tried": ["0", "−1"], "site": "1 of 6", "place_angstrom": [4.87, 0.24, 4.88], "bonds_of_the_Si_that_was_there_in_r2scan": "N at 1.75, N at 1.77, N at 1.77, N at 1.82 Å", "the_host_cells_atoms_by_number_of_bonds_in_r2scan": {"N": {"3": 44}, "O": {"2": 22}, "Si": {"4": 44}}, "structure_before_relaxing_made_from_the_r2scan_host": {"lattice_angstrom": [[11.022, -0.137, 0.061], [-0.137, 10.921, 0.035], [0.061, 0.035, 10.791]], "positions_angstrom": {"N1": [3.45, 0.89, 3.95], "N2": [7.99, 3.3, 9.17], "N3": [1.53, 9.65, 4.34], "N4": [6.12, 5.06, 7.89], "N5": [3.49, 0.44, 9.02], "N6": [10.26, 2.83, 3.14], "N7": [5.55, 7.4, 6.23], "N8": [6.37, 1.04, 4.39], "N9": [5.03, 4.61, 10.49], "N10": [3.64, 9.05, 10.58], "N11": [4.93, 0.68, 6.58], "N12": [4.88, 2.7, 8.5], "N13": [4.54, 2.79, 2.05], "N14": [6.62, 2.12, 0.44], "N15": [1.38, 8.79, 1.58], "N16": [0.16, 9.2, 6.72], "N17": [6.08, 4.74, 2.17], "N18": [4.64, 6.94, 9.14], "N19": [0.5, 1.02, 10.42], "N20": [4.67, 9.4, 4.94], "N21": [1.73, 7.89, 9.53], "N22": [10.86, 1.03, 7.78], "N23": [0.22, 6.28, 5.93], "N24": [6.95, 2.76, 6.6], "N25": [2.53, 2.38, 7.16], "N26": [7.3, 9.43, 4.46], "N27": [10.36, 9.59, 9.31], "N28": [8.84, 5.11, 7.34], "N29": [10.56, 7.89, 3.03], "N30": [3.05, 0.75, 0.91], "N31": [2.53, 7.8, 6.18], "N32": [8.3, 6.75, 2.13], "N33": [10.37, 7.36, 0.24], "N34": [9.1, 0.98, 10.05], "N35": [9.21, 7.87, 5.26], "N36": [0.75, 1.43, 5.12], "N37": [8.6, 5.72, 10.04], "N38": [2.05, 6.96, 3.7], "N39": [0.64, 3.85, 7.04], "N40": [9.26, 0.19, 4.24], "N41": [9.79, 4.44, 0.94], "N42": [3.1, 6.57, 0.95], "N43": [4.09, 9.12, 7.78], "N44": [10.11, 7.2, 8.21], "O45": [8.88, 10.09, 6.84], "O46": [9.87, 9.85, 1.2], "O47": [10.54, 3.34, 9.5], "O48": [2.37, 10.61, 6.56], "O49": [6.84, 0.93, 8.58], "O50": [6.06, 7.17, 3.55], "O51": [3.49, 4.93, 3.18], "O52": [5.25, 3.57, 4.64], "O53": [3.29, 4.76, 8.22], "O54": [2.64, 5.07, 5.75], "O55": [0.96, 5.16, 2.22], "O56": [7.74, 3.3, 3.99], "O57": [2.48, 2.73, 9.91], "O58": [1.22, 2.88, 1.32], "O59": [0.76, 0.7, 2.84], "O60": [7.61, 0.08, 2.02], "O61": [5.17, 0.2, 2.26], "O62": [9.73, 3.52, 5.61], "O63": [5.55, 10.76, 10.72], "O64": [5.86, 6.99, 0.84], "O65": [9.43, 5.41, 3.97], "O66": [7.38, 7.38, 8.23], "Si67": [5.92, 6.76, 7.84], "Si68": [9.25, 3.81, 4.11], "Si69": [10.39, 4.69, 6.56], "Si70": [5.65, 3.52, 0.91], "Si71": [5.9, 1.73, 7.52], "Si72": [6.59, 2.67, 4.93], "Si73": [6.59, 6.4, 2.18], "Si74": [6.31, 0.56, 1.16], "Si75": [4.82, 4.06, 3.15], "Si76": [1.79, 0.45, 4.12], "Si77": [10.37, 7.54, 6.53], "Si78": [-0.01, 8.1, 9.4], "Si79": [3.89, 10.71, 10.58], "Si80": [7.62, 0.06, 3.66], "Si81": [3.29, 2.1, 8.67], "Si82": [8.79, 9.6, 5.28], "Si83": [3.92, 1.23, 2.32], "Si84": [9.26, 6.14, 0.75], "Si85": [4.81, 4.37, 8.78], "Si86": [9.22, 4.12, 10.12], "Si87": [6.03, 8.3, 4.73], "Si88": [10.08, 10.69, 10.61], "Si89": [1.87, 6.44, 5.35], "Si90": [4.15, 8.36, 6.25], "Si91": [1.65, 9.28, 5.99], "Si92": [9.28, 7.0, 3.66], "Si93": [0.86, 2.12, 6.69], "Si94": [7.5, 4.04, 7.65], "Si95": [10.61, 1.26, 3.86], "Si96": [2.34, 4.12, 7.06], "Si97": [3.67, 10.72, 7.55], "Si98": [4.69, 6.29, 10.82], "Si99": [10.53, 1.73, 9.34], "Si100": [10.69, 8.48, 1.47], "Si101": [2.33, 8.04, 0.41], "Si102": [8.66, 6.42, 8.5], "Si103": [7.6, 1.76, 9.76], "Si104": [0.05, 3.86, 1.82], "Si105": [10.28, 10.24, 7.7], "Si106": [1.23, 8.39, 3.25], "Si107": [1.76, 1.75, 0.3], "Si108": [2.42, 5.86, 2.42], "Si109": [3.47, 8.23, 9.07], "Sc110": [4.87, 0.24, 4.88]}}, "gap_in_hse06_ev": 5.14, "gap_in_r2scan_ev": 4.16, "levels": [{"charges": "0/−1", "above_valence_edge_in_hse06_ev": 0.64, "below_conduction_edge_in_hse06_ev": 4.49, "above_valence_edge_in_r2scan_ev": 0.1, "notes_on_hse06": ["Here the spin changes on the atoms beside the Sc, and hardly on the Sc itself."]}], "vertical_levels": [{"from_charge": "0", "to_charge": "−1", "above_valence_edge_in_hse06_ev": 1.58, "below_conduction_edge_in_hse06_ev": 3.56}], "states_in_hse06": [{"charge": "0", "unpaired_electrons": 1, "carriers": "on or beside the defect", "lowest_of_the_charges_tried_at_fermi_levels": "below 0.64 eV", "formation_energy_in_r2scan_ev": -0.33, "bonds_of_the_added_Sc": "N at 2.06, N at 2.08, N at 2.09, N at 2.18, O at 2.26 Å", "atoms_with_most_spin": [{"atom": "N20", "spin": 0.7, "from_the_added_atom_angstrom": 2.2, "bonds": "Si at 1.75, Si at 1.76, Sc at 2.18 Å"}], "other_minima": [{"uncorrected_energy_over_this_in_hse06_ev": -0.06, "unpaired_electrons": 1, "carriers": "some trapped elsewhere in the film"}, {"uncorrected_energy_over_this_in_hse06_ev": 0.21, "unpaired_electrons": 1}], "unpaired_electrons_tried_in_either_method": [1], "starts": {"HSE06": 3, "r²SCAN": 8}, "largest_force_ev_per_angstrom": 0.021, "relaxed_positions_of_atoms_that_moved_over_0.15_angstrom": {"N1": [3.12, 1.18, 3.75], "N8": [6.64, 1.28, 4.29], "N11": [5.09, 0.61, 6.66], "N20": [4.59, 9.09, 4.87], "N26": [7.14, 9.47, 4.61], "O48": [2.51, 10.6, 6.47], "O50": [6.19, 7.03, 3.62], "O56": [7.71, 3.78, 4.2], "O59": [0.52, 0.64, 2.81], "O60": [7.49, -0.08, 2.06], "O61": [5.06, 0.35, 2.39], "O65": [9.68, 5.46, 3.91], "Si72": [6.68, 2.81, 4.97], "Si76": [1.64, 0.49, 4.01], "Si83": [3.75, 1.37, 2.22], "Si87": [6.07, 8.13, 4.78], "Si90": [4.12, 8.2, 6.3], "Sc110": [4.81, 0.34, 4.64]}}, {"charge": "−1", "unpaired_electrons": 0, "lowest_of_the_charges_tried_at_fermi_levels": "above 0.64 eV", "formation_energy_in_r2scan_ev": -0.23, "correction_included_in_hse06_ev": 0.18, "bonds_of_the_added_Sc": "N at 2.07, N at 2.08, N at 2.12, N at 2.12, O at 2.29 Å", "unpaired_electrons_tried_in_either_method": [0], "starts": {"HSE06": 1, "r²SCAN": 6}, "largest_force_ev_per_angstrom": 0.013, "relaxed_positions_of_atoms_that_moved_over_0.15_angstrom": {"N1": [3.15, 1.12, 3.76], "N8": [6.65, 1.28, 4.27], "N11": [5.08, 0.62, 6.65], "N20": [4.54, 9.06, 4.81], "N26": [7.18, 9.47, 4.56], "O50": [6.21, 7.05, 3.62], "O56": [7.71, 3.76, 4.19], "O59": [0.55, 0.66, 2.81], "O60": [7.52, -0.06, 2.03], "O61": [5.08, 0.33, 2.37], "O65": [9.67, 5.46, 3.91], "Si76": [1.66, 0.48, 4.02], "Si83": [3.77, 1.34, 2.24], "Sc110": [4.85, 0.2, 4.64]}}]}